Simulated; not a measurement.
{"formula": "NiCoGeO4", "space_group": "Fd-3m", "property": "random alloy", "of": {"alloy": "(Ni1-xCox)2GeO4", "x": 0.5}, "method": {"name": "r²SCAN+U (U = 2.3 eV on Co and 2.4 eV on Ni) on a special quasirandom cell of 56 atoms, at 0 K and without the entropy of mixing; the gap is HSE06's without spin–orbit coupling, from that cell's highest filled level to its lowest empty one", "program": "The DFT code, and icet 4.0 for the arrangement", "known_error": "In our tests on 44 magnetic insulators of 3d metals, HSE06 missed the measured gap, mostly an edge of absorption, by 0.7 eV on average, and was usually too wide."}, "notes": ["The gap is that of one small arrangement, whose outermost levels may lie on a few atoms, so it can differ in a larger cell.", "r²SCAN+U can choose the wrong magnetic order for an end member, or give one to a crystal that really has none.", "The distances are means over each shared site's 6 nearest atoms.", "The formation energy is relative to Co's fitted energy, Ni's fitted energy, diamond Ge and O₂'s fitted energy."], "caution": "Some of these results are doubtful; see the notes after them.", "structure": {"origin_choice": 2, "cell": {"a": 8.288}, "sites": [[{"Ni": 0.5, "Co": 0.5}, "16c", 0, 0, 0], ["Ge", "8b", 0.375, 0.375, 0.375], ["O", "32e", 0.251, 0.251, 0.251]], "relaxed_in": "r²SCAN+U", "starting_structure": "one between the relaxed Ni2GeO4 and Co2GeO4, both begun in the structure of Ni2GeO4, which is a calculated one from the Materials Project"}, "values": {"band_gap_eV": 3.4, "mixing_energy_meV_per_atom": 1.6, "interaction_parameter_eV_per_shared_site": 0.022, "formation_energy_eV_per_atom": -1.585, "net_spin_moment_μB_per_atom": 0.0, "mean_sizes_of_spin_moments_in_atomic_spheres_μB": {"Co": 2.61, "Ni": 1.7, "O": 0.07}, "density_g_per_cm3": 5.93, "volume_Å3_per_atom": 10.16, "volume_above_vegards_law_percent": 0.0, "mean_nearest_neighbour_distances_Å": {"Ni–O": 2.07, "Co–O": 2.09}}, "ground_state": {"method": "r²SCAN+U", "program": "dft", "energy_above_hull_meV_per_atom": 19}, "notes_on_the_results": {"notes": ["Those differ slightly, which adds to the error of any difference between the runs, and can by itself fail a check.", "Among measured and predicted phases the hull is of NiCoGeO4 (P4_122), and lies 17 meV per atom below the end members in this structure, from which the mixing energy is taken.", "The cell's spins were started in the antiferromagnetic order that was found for Ni2GeO4, with its ions' orbitals filled as in the end members. Another cell, which was started in Co2GeO4's order, gave a mixing energy of 2.1 meV per atom, at x = 0.5. No other start was tried, so a lower state may exist, and a real alloy's spins may be disordered. The mixing energy is taken from each end member's own lowest state, which for Co2GeO4 is ferromagnetic.", "The structure is the supercell's average, in Ni2GeO4's symmetry, and the atoms lie up to 0.03 Å from its sites. A learned potential took the relaxation's first steps, and DFT finished it.", "The crystal lies 19 meV per atom above another structure of this formula, one built by analogy with a form of ZnNiGeO₄, in space group P4_122. That structure has a formation energy of −1.604 eV per atom and 10.3 Å³ per atom, and is listed with 28 atoms in its primitive cell. On its own mesh of k-points, that structure's gap is 2.4 eV in r²SCAN+U (a full calculation may find another magnetic order, and a gap that differs by about 1 eV)."]}, "run_times": {"this_property": ["r²SCAN+U single point, 10 runs: from 4 s (14 atoms, 4×4×4 k-mesh, spin-polarised) to 78 s (28 atoms, 216 k-points, spin-polarised) on 4 vCPUs, summing to 3.8 min.", "r²SCAN+U relaxation (14 atoms, 4×4×4 k-mesh, spin-polarised, 5 steps): 8 s on 4 vCPUs (Intel Xeon 6975P-C).", "r²SCAN+U single point with band energies (28 atoms, 216 k-points, bands at 64 k-points, spin-polarised): 4 s on one H100 GPU.", "r²SCAN+U single point with band energies (28 atoms, 216 k-points, bands at 6 k-points, spin-polarised): 54 s on 4 vCPUs (AMD EPYC 9R45).", "The learned potential PET-OMat, first guess at the structure, which DFT may not use (14 atoms): 10 s on 4 vCPUs (AMD EPYC).", "r²SCAN+U single point (14 atoms, 4×4×4 k-mesh, spin-polarised): 12 s on 4 vCPUs (AMD EPYC).", "r²SCAN+U search for the lowest filling of the orbitals, 3 runs (14 atoms, 16 k-points, spin-polarised, light settings): 19 s to 6.0 min each on 4 vCPUs (AMD EPYC), summing to 7.7 min.", "r²SCAN+U single point, 16 runs (14 atoms): from 10 s to 27 s (both of those: 4×4×4 k-mesh, spin-polarised) on 4 vCPUs (AMD EPYC), summing to 4.6 min.", "r²SCAN+U single point, 9 runs (spin-polarised): from 13 s (28 atoms, 32 k-points, light settings) to 5.9 min (56 atoms, 96 k-points) on 16 vCPUs (AMD EPYC), summing to 12 min.", "r²SCAN+U relaxation (14 atoms, 4×4×4 k-mesh, spin-polarised, 6 steps): 30 s on 4 vCPUs (AMD EPYC).", "r²SCAN+U relaxation, 7 runs (spin-polarised): from 11 s (14 atoms, 4×4×4 k-mesh, 4 steps) to 2.4 min (56 atoms, 3×3×3 k-mesh, 4 steps) on 16 vCPUs (AMD EPYC), summing to 7.1 min.", "r²SCAN+U single point with band energies, 4 runs (spin-polarised): from 14 s (14 atoms, 300 k-points, bands at 5 k-points) to 5.2 min (56 atoms, 96 k-points, bands at 96 k-points) on 16 vCPUs (AMD EPYC), summing to 11 min.", "The learned potential PET-OMat, relaxations of the shaken end members, with the choice of their supercell, 2 runs (56 atoms): 39 to 45 s each on 4 vCPUs (AMD EPYC).", "icet and the learned potential PET-OMat, search for a special quasirandom structure, and its relaxation to start DFT from, 2 runs (56 atoms): 63 to 70 s each on 4 vCPUs (AMD EPYC).", "HSE06 single point (56 atoms, 12 k-points, spin-polarised): 5.9 min on 16 vCPUs (AMD EPYC).", "Together these used 11 vCPU-hours and 4 s of an H100.", "Its runs, timed or not, include those on its pure end members."]}}